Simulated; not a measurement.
{"fragment": "HCOO", "formula": "CHO2", "covered_by": "(EtCp)*, 2 in the cell, or 1.3 a nm²", "abbreviations": {"EtCp": "ethylcyclopentadienyl, C7H9"}, "face": "Ru(0001)", "about": "Part of a network of reactions for the thermal atomic layer deposition of Ru on itself. The slab was cut from the crystal at rev-vdW-DF2's lattice (a = 2.711, c = 4.276 Å), and is 6.4 Å thick, with its lowest 50% of atoms held. In rev-vdW-DF2's tests of this slab with Cl, CO and an adatom, a finer k-mesh than the energies' moved an energy of adsorption by up to 0.01 eV (0.5%), a wider cell (where the site was the same) by 0.01 eV (0.6%), and more held layers by 0.07 eV (3.3%), where the percentages are of those energies' mean size.", "method": "Plane-wave PAW DFT in our DFT code. rev-vdW-DF2 made the structures and vibrations, from starts that learned potentials proposed, and r²SCAN+rVV10, optB88-vdW and RPBE are single points on those structures. optB88-vdW is close kin to rev-vdW-DF2, so their agreement shows little. RPBE has no dispersion, so it binds large fragments too weakly, to the slab and to each other. A star marks what is adsorbed. Energies are electronic, with no zero-point energy unless they say so. PET-MAD ran with D3 dispersion. The slab is Ru100, with its lowest 50 atoms held, in a cell of 1.59 nm² by 25 Å, with a dipole correction. Its k-mesh is 2×2 shifted for structures and 3×3 shifted for energies, which are extrapolated from a Gaussian smearing of 0.2 eV. Each energy had a search for lower electronic states. rev-vdW-DF2's also tested for a magnet, and the other methods have spin only where it found one. In a bond or a structure the slab's atoms are marked (s) and the layer's (l), and z is from the slab's highest atom under the layer alone. Atoms count as bonded within 1.22 times the sum of their covalent radii plus 0.1 Å, and hollows of different stacking aren't told apart. Wavenumbers are with the slab held still, so by the reduced mass the stretch of a bond to one of its atoms is too low, by up to about half where that atom is much the lighter. The layer is held still too, so the stretch of a heavy atom's bond to one of its light atoms can be several times too low. The layer's copies are spectators, and whatever the equation names is added to them. Every structure has that same count, which stay whole on the slab but are arranged anew, and its energy is taken against the layer alone, as its own search arranged it, which needn't be the lowest way. What is added can squeeze the spectators into the rest of a small cell, which can cost more than on a wide face at this coverage. Only a metal atom that is added, bare or in a complex, may bond to spectators, and not if one of its ligands is their like. Any other bond to one counts as another species, and so as another step. Whether such a layer would form, or last at a process's temperature, isn't tested here.", "the_layer_alone_in_rev-vdW-DF2": {"copies_by_their_bonds": {"C to 1 Ru (×5)": 2}}, "known_errors": ["Against 9 binding energies of H, O and small molecules on Ru, Rh and Ir, derived from measurements, the mean absolute error was 0.33 eV (29% of the mean size) in rev-vdW-DF2, 0.49 (43%) in r²SCAN+rVV10, 0.33 (29%) in optB88-vdW and 0.29 (25%) in RPBE. In rev-vdW-DF2, all of them were too strong. RPBE's error is mostly that of NH₃ and two alkanes, which it binds too weakly or not at all. In rev-vdW-DF2, 7 differences between them of over 0.2 eV (0.61 on average) were 25% off, and 100% had the right sign. So rev-vdW-DF2 missed our pass mark (0.2 eV and 25%, with differences under 50% off and 85% right in sign). Trends between faces are barely tested. No measured case had a halogen, a precursor or a large ligand, or was on Mo or a compound.", "That check is of clean faces. Among spectators only two values were checked, water's binding among O on Ru and CO's barrier to burning among O on Rh (with 0.44 of a layer, against the measured 0.5), and the mean absolute error was 0.18 eV (20% of the mean size) in rev-vdW-DF2, 0.33 (37%) in r²SCAN+rVV10, 0.18 (21%) in optB88-vdW and 0.27 (30%) in RPBE. These are too few for a pass.", "A lower arrangement may exist. A fragment that is no step's reactant has seldom had such a start.", "Of 161 random states and tops on covered faces, a search twice as long from another seed found one lower by over 0.1 eV for 29 (18%), by 1.12 eV at most, and only a higher one for 25. It found one for 1 of the 2 that had none.", "In 14 random cases with no spin in the narrower cells, VASP's r²SCAN+rVV10 gave the saddles' heights over their two ends within 0.008 eV of this program's on average (1.0% of their mean size), and 0.04 eV at worst."], "search": "The learned potential PET-MAD relaxed 73 starts, and then 32 changes to the lowest. Another learned potential relaxed the lowest again. DFT relaxed 3 of the proposed structures.", "reaction": "2 H2O(g) + CH4(g) → HCOO* + 3.5 H2(g)", "its_energy_eV": {"covered": {"rev-vdW-DF2": 0.59, "r²SCAN+rVV10": 0.63, "optB88-vdW": 0.43, "RPBE": 1.64, "range": "1.21 eV, 147% of their mean size (0.20 eV without RPBE)", "signs": "agree"}, "clean": {"rev-vdW-DF2": 0.67, "r²SCAN+rVV10": 0.73, "optB88-vdW": 0.54, "RPBE": 1.57}}, "rise_from_the_clean_face_eV": {"rev-vdW-DF2": -0.08, "r²SCAN+rVV10": -0.1, "optB88-vdW": -0.1, "RPBE": 0.08, "range": "0.18 eV, of values near zero (0.02 eV without RPBE)", "signs": "differ, but only by RPBE's"}, "in_rev-vdW-DF2": {"bonded": "O to 1 Ru (×2)", "bonded_on_the_clean_face": "O to 1 Ru (×2)", "bonds_to_the_slab_Å": {"O1–Ru(s)": [2.13], "O4–Ru(s)": [2.13]}, "own_bonds_Å": {"O1–C2": 1.27, "C2–H3": 1.11, "C2–O4": 1.26}, "bader_charge_e": -0.64, "bader_charges_e": {"O1": -1.13, "C2": 1.57, "H3": 0.06, "O4": -1.13}, "work_function_eV": {"the_layer_alone": 4.08, "with_it": 3.94}, "wavenumbers_cm-1": "96 131 144 298 319 331 743 949 1297 1325 1501 2926", "to_the_nearest_spectators_Å": ["O1–H(l) 2.32", "O4–H(l) 2.48"], "structure_Å": "O1 0.00 0.00 2.05; C2 0.62 0.95 2.61; H3 0.65 0.93 3.72; O4 1.22 1.92 2.05; Ru(s) -0.12 -0.17 -0.07; Ru(s) 1.24 2.16 -0.06; H(l) -1.48 -1.74 2.47; H(l) -0.42 3.72 2.50"}, "notes": ["Some of the clean face's values are from a cell of another width."], "run_times": ["a search for a fragment's layers with the learned potential PET-MAD (244 atoms): 4,527 s on 16 vCPUs (AMD EPYC).", "anneals by molecular dynamics, and relaxations with a learned potential, and not DFT (132 atoms): 118 s on one shared H100.", "relaxations with a learned potential, and not DFT, 2 runs (132 to 136 atoms): 1 to 2 s each on one shared H100.", "rev-vdW-DF2 relaxation of a slab in our DFT code, 7 runs (132 to 136 atoms): 416 to 856 s each on 16 vCPUs (AMD EPYC, Intel Xeon).", "rev-vdW-DF2 single point on a slab in our DFT code, with a search for lower electronic states, 4 runs (132 to 136 atoms): 70 to 1,033 s each on 16 vCPUs (AMD EPYC, Intel Xeon).", "a search for a fragment's poses with the learned potential PET-MAD (104 atoms): 648 s on 16 vCPUs (AMD EPYC).", "a search for a fragment's poses among spectators with the learned potential PET-MAD (136 atoms): 598 s on 16 vCPUs (AMD EPYC).", "r²SCAN+rVV10 single point on a slab in our DFT code, with a search for lower electronic states, 2 runs (132 to 136 atoms): 523 to 1,544 s each on 16 vCPUs (Intel Xeon).", "optB88-vdW single point on a slab in our DFT code, with a search for lower electronic states, 2 runs (132 to 136 atoms): 145 to 393 s each on 16 vCPUs (AMD EPYC, Intel Xeon).", "RPBE single point on a slab in our DFT code, with a search for lower electronic states, 2 runs (132 to 136 atoms): 123 to 130 s each on 16 vCPUs (AMD EPYC, Intel Xeon).", "rev-vdW-DF2 force constants of an adsorbate by finite differences in our DFT code (136 atoms): 1,312 s on 16 vCPUs (Intel Xeon)."]}